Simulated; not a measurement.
{"material": "amorphous La₀.₈Be₀.₂O₁.₀₂N₀.₂₅ on monolayer WS₂", "family": "amorphous insulators on monolayer channels", "design": {"channel": "WS2", "host": "La", "guest": "Be", "share": 0.2, "nitrogen": 0.2}, "what": "band alignment of amorphous La₀.₈Be₀.₂O₁.₀₂N₀.₂₅ and monolayer WS₂, as the mean of 16 stacks", "method": "A stack is periodic, with one perfect trigonal prismatic sheet of 12 formula units between the two faces of a film of the insulator. The film was melted and quenched alone by the learned potential PET-MAD, with every mass set to 25 u, and four hydrogens on each face, which extra anions balance (two H₂O in an oxide). Restraints kept it within 21 Å, the anions apart, and each hydrogen on an anion near its face. That potential, with D3's dispersion, laid the sheet on the film and set the stack's height. Then r²SCAN+rVV10 relaxed its atoms for up to about eight steps at Γ, and r²SCAN at one other k-point lined up the sheet and the film's middle by the potentials at their atoms. The insulator's edges are medians over 6 cells of the glass alone, which PET-MAD quenched and r²SCAN relaxed. They are from PBE0 with 1/ε∞ of exact exchange, in one snapshot of PET-MAD's zero-point and 300 K vibrations. The sheet is cut from the 2H crystal, as r²SCAN+rVV10 relaxes that. Its edges are the free sheet's in HSE06, each moved as spin–orbit coupling moves r²SCAN's. The code is our DFT code, but for the crystal, the spin–orbit shifts and the glass's ε∞, which are VASP's. The optical permittivity is from r²SCAN in VASP.", "check_against_measurements": {"summary": "This method failed its check, against 20 barriers for holes by photoemission on MoS₂ and WS₂ of one or more layers. A change of insulator was 1.31 eV off (root mean square), where 0.5 was allowed and predicting no change gives 1.28. The values were 1.0 eV off, and the worst, one each of TiO₂ and ZnO, 2.5 eV. Three changes of channel on silica were 0.95 eV off, against 0.57. Six conduction edges by internal photoemission were from 0.4 eV too low to 1.4 eV too high. These figures are from before hydrogen was tethered to the anions in the melt. The channel's gap, which the barrier for electrons subtracts, is unchecked, as are the density, the permittivity and the bonds.", "properties": {}}, "caveats": ["The barriers rest on the dipoles of the film's faces, which the potential and the assumed amount of hydrogen set, and the standard errors leave that out. The potential feels no long-range field, and nothing keeps a film unpolarised. So a stack's barriers are for the film's middle, between faces whose own can differ by 2 eV. An insulator that is grown on a sheet may meet it quite differently, and its screening of the sheet's gap isn't included.", "A stack has a gap if r²SCAN gives it over 0.3 eV at its one k-point. The others are averaged in, and the mean is unsound if they are the majority.", "By our own rule, a cell is partly crystallised if its cations' strongest Bragg peak is over half a perfect crystal's. Glassy ones have 0.15 to 0.4 of it, and some lie between.", "The hybrid's gaps of these glasses can miss those of real films by about 2 eV either way. Silica's is 9.9 eV against a measured 8.9 (Afanas'ev and Stesmans, 2000).", "The quick quench leaves defects in some films, such as molecules of water, or silicon with under four anions."], "percent_of_stacks_with_a_gap": 6.25, "channel_gap_ev": 2.09, "values": {"electron_barrier_ev": null, "hole_barrier_ev": null, "insulator_gap_ev": 3.523, "density_g_cm3": 5.732, "optical_permittivity": 4.541}, "standard_errors_of_sampling": {"electron_barrier_ev": 0.138, "hole_barrier_ev": 0.065, "insulator_gap_ev": 0.134, "density_g_cm3": 0.057, "optical_permittivity": 0.041}, "standard_deviation_between_stacks_ev": 0.2, "with_the_glass_edges_from": {"r2scan": {"electron_barrier_ev": null, "hole_barrier_ev": null}, "hse06": {"electron_barrier_ev": null, "hole_barrier_ev": null}, "dielectric_dependent_pbe0_at_rest": {"electron_barrier_ev": null, "hole_barrier_ev": null}}, "partly_crystallised_but_counted_with_the_rest": {"stacks": "0 of 16", "cells_of_the_glass": "0 of 6"}, "estimate_for_four_sheets": {"how": "No such stack was calculated. Four free sheets' edges are placed by the potentials at their outermost sheet's atoms, in the monolayer's line-up. They are from a 6×6 k-mesh, which can widen the gap by about 0.1 eV.", "electron_barrier_ev": null, "hole_barrier_ev": null, "channel_gap_ev": 1.674}, "definitions": "The barrier for holes is the channel's valence edge less the insulator's, and that for electrons is the insulator's conduction edge less the channel's. By our own rule, the glass's valence edge passes over one filled level for every 20 anions, which in oxides usually puts it 0.2 to 0.7 eV under the highest, and with nitrogen can put it further. Its conduction edge passes over up to as many empty levels that are spread over fewer than ten atoms.", "notes_on_the_results": {"why_null": "Most of this design's stacks have no gap, so charge can cross their interfaces and pin the line-up. The mean barriers are left null, as are those of each stack with no gap."}, "run_times": ["r²SCAN and HSE06 on the channel in our DFT code, 2 runs (3 to 12 atoms): 22 to 28 s each on 16 vCPUs (AMD EPYC, Intel Xeon).", "melt, quench and vibrations of the glass with PET-MAD, 6 runs (100 atoms): 1,671 to 2,107 s each on 4 vCPUs (AMD EPYC).", "r²SCAN relaxation of the glass in our DFT code, 6 runs (100 atoms): 109 to 633 s each on 16 vCPUs (AMD EPYC).", "levels of the glass in our DFT code, once with HSE06 and twice with dielectric-dependent PBE0, 6 runs (100 atoms): 277 to 577 s each on 16 vCPUs (AMD EPYC).", "melt and quench of the film with PET-MAD, 16 runs (123 atoms): 926 to 7,064 s each on 4 vCPUs (AMD EPYC, Intel Xeon).", "relaxation of the sheet on the film with PET-MAD and D3, 16 runs (159 atoms): 321 to 2,666 s each on 4 vCPUs (AMD EPYC, Intel Xeon).", "r²SCAN+rVV10 relaxation of the stack in our DFT code, 16 runs (159 atoms): 98 to 328 s each on 16 vCPUs (AMD EPYC, Intel Xeon)."]}